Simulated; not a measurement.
{"formula": "Sc3Ti3In2", "space_group": "Pm", "property": "magnetic ground state among collinear orders", "method": {"name": "r²SCAN", "program": "dft", "known_error": "On metals with no moment on V to Ni or in an f shell in our tests, it told rightly whether a magnet has a net moment or is an antiferromagnet in 4 of 7, gave moments to 7 of 18 that have no magnetic order, and made weak magnets' moments several times too large. Its competing phases and elements may have used any of our builds. Put on one zero, their energies agreed within 0.13 meV per atom in nine of ten, but about one magnetic run in fifty ended in another state."}, "notes": ["The moments are spins alone, and a site's is that within a sphere whose radius is about 0.4 of its atom's shortest bond.", "A label such as Sc1 counts that element's sites, in the structure's order.", "The polarisation is averaged over about 0.1 eV.", "r²SCAN can give a metal moments that are too large, or that the real one lacks, and can choose the wrong order."], "caution": "Some of these results are doubtful; see the notes after them.", "structure": {"cell": {"a": 6.08, "b": 4.982, "c": 6.153, "beta": 116.05}, "sites": [["Sc", "1a", 0, 0, 0], ["Sc", "1a", 0.4927, 0, 0.495], ["Sc", "1b", 0.6805, 0.5, 0.2821], ["Ti", "1a", 0.0001, 0, 0.5107], ["Ti", "1b", 0.1823, 0.5, 0.7863], ["Ti", "1b", 0.6997, 0.5, 0.7835], ["In", "1a", 0.4981, 0, 0.9786], ["In", "1b", 0.1802, 0.5, 0.3061]], "relaxed_in": "r²SCAN", "starting_structure": "a calculated one from the Open Quantum Materials Database"}, "values": {"magnetic_order": "ferromagnetic", "kind_of_order_is_decided_in_this_method": true, "net_moment_μB_per_formula_unit": 6.84, "magnetisation_T": 0.48, "site_moments_μB": {"Sc1": 0.35, "Sc2": 0.37, "Sc3": 0.34, "Ti1": 1.44, "Ti2": 1.24, "Ti3": 1.51, "In1": -0.09, "In2": -0.09}, "spin_polarisation_at_fermi_level_percent": 70, "list_of_orders": [{"order": "parallel spins", "energy_meV_per_magnetic_atom": 0}, {"order": "spins opposed in all of the Ti2–Ti3 pairs at 2.93 Å, none of the Ti1–Ti2 pairs at 2.94 Å, none of the Ti2–Ti3 pairs at 3.15 Å and none of the Ti1–Ti3 pairs at 4.73 Å", "energy_meV_per_magnetic_atom": 16.3}, {"order": "spins opposed in all of the Ti2–Ti3 pairs at 2.93 Å, none of the Ti1–Ti2 pairs at 2.94 Å, none of the Ti2–Ti3 pairs at 3.15 Å and all of the Ti1–Ti3 pairs at 4.73 Å", "energy_meV_per_magnetic_atom": 21}]}, "ground_state": {"method": "r²SCAN", "program": "dft", "energy_above_hull_meV_per_atom": 34}, "notes_on_the_results": {"notes": ["By their coarse meshes of k-points, the list's energies can be several meV off.", "This is the lowest state found from 26 collinear starts. The list's distances and energies, per Ti, are from rougher runs with fewer k-points, on the structure relaxed from parallel spins. With the two compared states relaxed and with the full k-points, the best other state lies 10.3 meV per Ti higher. The list leaves out further states, from +50 up."]}}